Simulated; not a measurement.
{"formula": "Y2CrO6", "space_group": "I-42m", "property": "band gap under pressure", "method": {"name": "r²SCAN, from cells of slightly less and more volume with the shape and atoms relaxed, at 0 K", "program": "dft", "known_error": "In our tests of r²SCAN on nine mostly stiff crystals without moments, the gap's dE/d ln V was on average 1.0 eV from the measured one and its dE/dP 7 meV per GPa, though a soft crystal's error per GPa can be many times that."}, "notes": ["The remaining notes are on the crystal's structure and ground state.", "In a chromate or an alkali metal's vanadate, the gap in r²SCAN can be too wide, as four were by 15 to 23% in our tests."], "caution": "Some of these results are doubtful; see the notes after them.", "values": {"gap_slope_with_pressure_meV_per_GPa": -1.2, "gap_slope_with_log_volume_eV": 0.16, "least_direct_gap_slope_with_log_volume_eV": 1.49, "hydrostatic_bulk_modulus_GPa": 134}, "structure": {"cell": {"a": 4.058, "c": 14.784}, "sites": [["Y", "4e", 0, 0, 0.3192], ["Cr", "2a", 0, 0, 0], ["O", "4d", 0, 0.5, 0.25], ["O", "8i", 0.2285, 0.2285, 0.0661]], "relaxed_in": "r²SCAN", "starting_structure": "a calculated one, made by putting other elements into a structure from the Materials Project or the Crystallography Open Database and relaxing it with the learned potential PET-OMat"}, "ground_state": {"method": "r²SCAN", "program": "dft", "energy_above_hull_meV_per_atom": 8, "band_gap_eV": 2.62, "magnetic_order": "none"}, "notes_on_the_results": {"notes": ["With 2% less and more volume (steps of 0.02 in ln V), and the shape and atoms relaxed, the pressure changes by +2.80 and −2.56 GPa, which is a bulk modulus of 134 GPa. Each 1% of volume changes a by 0.36% and c by 0.28%.", "The r²SCAN gap changes by −3 meV when squeezed and by +3 meV when stretched, so dE/d ln V is 0.16 eV and dE/dP is −1.2 meV per GPa.", "The least direct gap changes by −28 meV when squeezed and by +31 meV when stretched, so its dE/d ln V is 1.49 eV and its dE/dP is −11.1 meV per GPa.", "A slope of under 1 eV in the volume is within the method's error, so even its sign is unsure.", "The remaining notes are on the crystal's structure and ground state.", "The crystal lies 8 meV per atom above another structure of this formula, one built by analogy with a form of La₂CrO₆, in space group C2/c."]}, "run_times": {"this_property": ["r²SCAN relaxation in a fixed cell, 5 runs (9 atoms, 400 k-points): from 8 s (2 steps) to 14 s (4 steps) on 16 vCPUs (AMD EPYC), summing to 51 s.", "r²SCAN single point with band energies, 3 runs (9 atoms, bands at 39 k-points): from 8 s (72 k-points) to 9 s (64 k-points) on 4 vCPUs (AMD EPYC), summing to 26 s.", "Together these used 15 vCPU-minutes."]}}